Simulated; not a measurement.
{"formula": "SrYF5", "space_group": "C2/c", "property": "electronic permittivity and Born charges", "method": {"name": "HSE06 perturbation theory, with the ions held, on the structure from r²SCAN", "program": "dft", "known_error": "In our tests of HSE06 on 19 crystals without moments, the electronic permittivity was typically 2% from the measured one, and at worst 35% too low."}, "notes": ["The indices and the reflectance, at normal incidence, hold well below the gap and above the vibrations, and the polarisability is by Clausius and Mossotti's relation. A single permittivity is a mean over directions, and the single index and the reflectance follow from the mean electronic permittivity. The principal indices are listed lowest first, and the birefringence is their spread.", "Tensors have x along a and y in the plane of a and b, and a Born tensor is that of the atom at its site's listed position, with a row for each direction of the field. An element's sites are numbered in the structure's order.", "The structure's stability wasn't tested in HSE06.", "The remaining notes are on the crystal's structure and ground state.", "The gap of a halide in r²SCAN is typically 25 to 35% too narrow, by our tests."], "values": {"electronic_permittivity": 2.3, "refractive_index": 1.52, "principal_refractive_indices": [1.502, 1.523, 1.524], "birefringence": 0.021, "reflectance_below_the_gap": 0.042, "electronic_polarisability_Å3_per_formula_unit": 6.86, "electronic_permittivity_tensor": [[2.28, 0, 0.03], [0, 2.32, 0], [0.03, 0, 2.29]], "born_charges_e": [{"site": "Sr", "mean": 2.5, "tensor": [[2.5, 0, 0.1], [0, 2.56, 0], [0.09, 0, 2.45]]}, {"site": "Y", "mean": 3.6, "tensor": [[3.54, 0, 0.08], [0, 3.66, 0], [0.09, 0, 3.61]]}, {"site": "F1", "mean": -1.23, "tensor": [[-1.85, 0, 0.01], [0, -0.87, 0], [0.02, 0, -0.98]]}, {"site": "F2", "mean": -1.23, "tensor": [[-1.12, 0.01, 0.01], [0.01, -1.35, -0.13], [0, -0.13, -1.22]]}, {"site": "F3", "mean": -1.21, "tensor": [[-0.98, 0.26, -0.11], [0.24, -1.32, -0.23], [-0.1, -0.27, -1.32]]}]}, "structure": {"cell": {"a": 4.289, "b": 15.66, "c": 5.673, "beta": 93.2}, "sites": [["Sr", "4e", 0, 0.1766, 0.25], ["Y", "4e", 0, 0.4239, 0.25], ["F", "4e", 0, 0.8757, 0.25], ["F", "8f", 0.0081, 0.3106, 0.0007], ["F", "8f", 0.2354, 0.4617, 0.6028]], "relaxed_in": "r²SCAN", "starting_structure": "a calculated one, made by putting other elements into a structure from the Materials Project or the Crystallography Open Database and relaxing it with the learned potential PET-OMat"}, "ground_state": {"method": "r²SCAN", "program": "dft", "energy_above_hull_meV_per_atom": 16, "magnetic_order": "none"}, "run_times": {"this_property": ["HSE06 single point (14 atoms, 15 k-points): 9 s on 16 vCPUs (AMD EPYC).", "HSE06 DFPT permittivity and Born charges with their ground state (14 atoms, 15 k-points, further k-points of its own for the field's response): 48 s on 16 vCPUs (AMD EPYC).", "Together these used 15 vCPU-minutes."]}}